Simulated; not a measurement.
{"formula": "Cu2InAlTe4", "space_group": "I-42m", "property": "dielectric response", "method": {"name": "r²SCAN perturbation theory for the field, and r²SCAN+rVV10 finite displacements for the vibrations, at 0 K", "program": "dft"}, "notes": ["In our tests on crystals that have gaps under 1.5 eV and no Pb or Bi, the electronic permittivity was up to 40% off.", "Our six compounds of Cu had electronic permittivities 15 to 38% too high.", "The indices and the reflectance, at normal incidence, hold well below the gap and above the vibrations, and the polarisability is by Clausius and Mossotti's relation. A single permittivity is a mean over directions, and the single index and the reflectance follow from the mean electronic permittivity. The principal indices are listed lowest first, and the birefringence is their spread.", "Tensors have x along a and y in the plane of a and b, and a Born tensor is that of the atom at its site's listed position, with a row for each direction of the field.", "The listed frequencies are harmonic, at Γ and transverse, with each degenerate set given once. Stability away from Γ wasn't calculated.", "The static permittivity is for a cell that keeps its shape, so it leaves out any part from a piezoelectric strain.", "The values leave out spin–orbit coupling.", "The remaining notes are on the crystal's structure and ground state.", "r²SCAN+rVV10 puts Cu's and Ag's filled d levels too high, so such a compound's gap is typically 0.6 to 1.1 eV too narrow, and can close.", "With spin–orbit coupling a gap in r²SCAN+rVV10 is usually too narrow, so it needn't be nearer the real one than the gap without."], "caution": "Some of these results are doubtful; see the notes after them.", "values": {"static_permittivity": 11.9, "electronic_permittivity": 9.93, "ionic_permittivity": 1.94, "refractive_index": 3.15, "principal_refractive_indices": [3.13, 3.13, 3.194], "birefringence": 0.064, "reflectance_below_the_gap": 0.269, "electronic_polarisability_Å3_per_formula_unit": 40.6, "static_permittivity_tensor": [[12.1, 0, 0], [0, 12.1, 0], [0, 0, 11.5]], "electronic_permittivity_tensor": [[9.8, 0, 0], [0, 9.8, 0], [0, 0, 10.2]], "born_charges_e": [{"site": "Cu", "mean": 0.78, "tensor": [[0.83, 0.06, 0], [-0.06, 0.83, 0], [0, 0, 0.69]]}, {"site": "In", "mean": 2.78, "tensor": [[2.89, 0, 0], [0, 2.89, 0], [0, 0, 2.57]]}, {"site": "Al", "mean": 2.36, "tensor": [[2.44, 0, 0], [0, 2.44, 0], [0, 0, 2.2]]}, {"site": "Te", "mean": -1.68, "tensor": [[-1.75, -0.69, 0.15], [-0.69, -1.75, 0.15], [0, 0, -1.54]]}], "infrared_active_frequencies_cm-1": [50, 72, 80, 142, 149, 169, 172, 180, 289, 332], "permittivity_that_each_adds": [0.18, 0.04, 0.04, 0.08, 0.28, 0.48, 0.06, 0.15, 0.47, 0.15], "other_optical_frequencies_cm-1": [64, 134, 134, 147, 170], "highest_polar_longitudinal_frequency_cm-1": 339}, "structure": {"cell": {"a": 6.1, "c": 12.197}, "sites": [["Cu", "4d", 0, 0.5, 0.25], ["In", "2a", 0, 0, 0], ["Al", "2b", 0, 0, 0.5], ["Te", "8i", 0.2372, 0.2372, 0.3638]], "relaxed_in": "r²SCAN+rVV10", "starting_structure": "a calculated one from the Alexandria database"}, "ground_state": {"method": "r²SCAN+rVV10", "program": "dft", "energy_above_hull_meV_per_atom": 3, "magnetic_order": "none"}, "notes_on_the_results": {"notes": ["The least direct gap is only 0.66 eV in r²SCAN+rVV10, whose gaps are usually too narrow, so the electronic permittivity and the figures that grow with it may be too large. In our tests r²SCAN's ε∞ was 7% above measurement in GaAs, but 29% in Cu₂O, whose band edge has d states.", "Of the 1.94 that the ions add to the mean permittivity, 0.48 comes from the vibration at 169 cm⁻¹ (kinetic energy 50% Te, 34% In and 16% Cu), 0.47 from that at 289 cm⁻¹ (87% Al and 12% Te) and 0.28 from that at 149 cm⁻¹ (64% Cu, 20% In and 15% Te). The lowest vibration that adds 0.1 or more is at 50 cm⁻¹ (52% Te, 25% In and 21% Cu), and adds 0.18. The polar vibrations' mean frequency, weighted by what each adds and taken over inverse squares, is 121 cm⁻¹.", "The lowest optical vibration's kinetic energy is 52% Te, 25% In and 21% Cu, and the highest one's 88% Al and 11% Te."], "on_the_method": {"known_error": "In our tests against measurements, in r²SCAN, electronic permittivities over 5, in transition metals' compounds, were typically 16% too high (12 crystals), and static ones under 20 in those compounds were 13% off (10, mostly measured at room temperature)."}}, "run_times": {"this_property": ["r²SCAN+rVV10 finite-difference Γ-point phonons with their ground state (8 atoms, 200 k-points): 1.9 min on 16 vCPUs (AMD EPYC).", "r²SCAN DFPT permittivity and Born charges with their ground state (8 atoms, 200 k-points, further k-points of its own for the field's response): 61 s on 16 vCPUs (AMD EPYC).", "Together these used 47 vCPU-minutes."]}}